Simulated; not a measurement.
{"formula": "Li4GeO4", "space_group": "Cmcm", "property": "quasiparticle band gap", "method": {"name": "G₀W₀ from r²SCAN, without phonons or spin–orbit coupling, but for the values that name the coupling", "program": "dft", "known_error": "In our tests on 11 crystals to which it gave over 7 eV, G₀W₀ from r²SCAN missed the measured band gap by 0.45 eV on average and by up to 0.9, and was too wide in all five oxides and too narrow in three of four fluorides."}, "notes": ["For the gap with spin–orbit coupling, each band edge is moved as the coupling moves it in r²SCAN.", "Excitons absorb light below this gap: by some tens of meV in a covalent semiconductor, by up to several tenths of an eV in an oxide, and by 1 to 4 eV where molecular ions or separate groups, such as NO₂⁻ or VO₄³⁻, hold them.", "The DFT code gives the quasiparticle levels, and our own scripts extrapolate them in plane waves and k-points and interpolate them onto a denser mesh of k-points."], "caution": "The crystal's structure or ground state is in some doubt; see the notes after the results.", "structure": {"cell": {"a": 7.754, "b": 7.307, "c": 6.038}, "sites": [["Li", "8e", 0.1612, 0, 0], ["Li", "8g", 0.1474, 0.2721, 0.25], ["Ge", "4c", 0, 0.6601, 0.25], ["O", "8f", 0, 0.2042, 0.5067], ["O", "8g", 0.1951, 0.5366, 0.25]], "relaxed_in": "r²SCAN", "starting_structure": "a measured one from the Crystallography Open Database"}, "values": {"band_gap_eV": 7.69, "gap_type": "direct", "valence_top_at": "Γ", "conduction_bottom_at": "Γ", "least_direct_gap_eV": 7.69, "numerical_error_eV": 0.09, "quasiparticle_weight_at_valence_top": 0.79, "quasiparticle_weight_at_conduction_bottom": 0.85, "gap_between_the_same_states_in_r²SCAN_eV": 5.04, "gap_between_the_same_states_with_bare_exchange_eV": 14.8, "band_gap_with_spin_orbit_eV": 7.69, "least_direct_gap_with_spin_orbit_eV": 7.69}, "ground_state": {"method": "r²SCAN", "program": "dft", "energy_above_hull_meV_per_atom": 0, "band_gap_eV": 5.04, "magnetic_order": "none"}, "notes_on_the_results": {"notes": ["On 32 k-points, with the screening and the empty bands cut off at 100 eV, G₀W₀'s gap is an unconverged 7.21 eV. Extrapolating the mesh, from 16 and 32 points, changes that by −0.01 eV. Extrapolating the basis, by runs with harder PAW files and cutoffs of up to 260 eV on a coarser mesh, and by a remainder that is fitted to higher cutoffs in small cells, changes it by +0.49 eV. The numerical error is about ±0.09 eV, mostly from the basis.", "Leaving out phonons usually makes so wide a gap wider than the real one, but G₀W₀ itself can fall short here, and the two errors then partly cancel: against measured gaps with the phonons' narrowing removed, G₀W₀ from r²SCAN was 0.3 eV too narrow in MgO and 0.9 in LiF.", "Spin–orbit coupling changes r²SCAN's gap by under 0.02 eV.", "The remaining notes are on the crystal's structure and ground state.", "Learned potentials relaxed some other structures of this formula and put them higher, and DFT didn't calculate them, so one may still be lower."]}, "run_times": {"this_property": ["G₀W₀@r²SCAN quasiparticle energies with their ground state, 6 runs (18 atoms): from 14 s (4 k-points, 438 bands, 100 eV screening cutoff) to 1.9 min (4 k-points, 1,678 bands, 260 eV screening cutoff) on 4 vCPUs (Intel Xeon), summing to 4.6 min.", "r²SCAN single point with band energies (18 atoms, 60 k-points, bands at 8 k-points): 9 s on 4 vCPUs (Intel Xeon).", "r²SCAN+SOC single point with band energies (18 atoms, 60 k-points, with a search for the band edges over many further k-points): 9 s on 16 vCPUs (Intel Xeon).", "Together these used 21 vCPU-minutes."]}}